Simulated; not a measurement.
{"formula": "SrCrO4", "space_group": "P2_1/c", "property": "the gap and the moments in a hybrid functional", "method": {"name": "a hybrid functional, starting from the crystal as relaxed in r²SCAN", "program": "dft", "settings": {"hybrid": "PBE0"}, "run_in": "PBE0", "as_run": ["The DFT code calculated the crystal as relaxed in r²SCAN, with no atom moved, in PBE0, which has 25% exact exchange at every range, with the rest of exchange and correlation from PBE."], "in_general": "Bands and any moments are made self-consistent in the hybrid from the ground state's magnetic order, with atoms held and without spin–orbit coupling. The less a crystal screens, the more exact exchange it needs. In our tests against 125 nonmagnetic solids' measured gaps, HSE06 was mostly nearer where PBE0 gave under 5 eV, which averaged 0.5 too wide. PBE0 was nearer above. Beyond 6.5 eV both fell short. The DFT code gives the levels and the moments, and our own scripts find the band edges among them."}, "notes": ["The DFT code calculated the crystal as relaxed in r²SCAN, with no atom moved, in PBE0, which has 25% exact exchange at every range, with the rest of exchange and correlation from PBE."], "values": {"band_gap_by_PBE0_in_eV": 5.05}, "structure": {"cell": {"a": 6.734, "b": 7.392, "c": 8.595, "beta": 126.57}, "sites": [["Sr", "4e", 0.1709, 0.1578, 0.2731], ["Cr", "4e", 0.3119, 0.6652, 0.1971], ["O", "4e", 0.1199, 0.6618, 0.6197], ["O", "4e", 0.2003, 0.5046, 0.2568], ["O", "4e", 0.33, 0.6019, 0.0238], ["O", "4e", 0.4071, 0.2202, 0.1217]], "relaxed_in": "r²SCAN", "starting_structure": "a measured one from the Crystallography Open Database"}, "notes_on_the_results": {"notes": ["Band gap (PBE0): 5.05 eV, indirect, from the zone-boundary point k = (0.5, 0, 0) to a point near k = (0.25, 0.19, 0.17). At their nearest, the two edges' k-points lie 0.28 Å⁻¹ apart. The least direct gap is 5.08 eV, at a point near k = (0.5, 0.09, 0). r²SCAN's own gap is 3.12 eV, from the zone-boundary point k = (0.5, 0, 0) to a point near k = (0.1, 0.17, 0.13), and its least direct gap is 3.15 eV. Here k is in the reciprocal axes of the conventional cell."]}, "run_times": {"this_calculation": ["PBE0 single point with band energies (24 atoms, 20 k-points, bands at 10 k-points): 64 s on 16 vCPUs (AMD EPYC)."]}}